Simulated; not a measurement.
{"formula": "Ba2LaMg9", "space_group": "R-3m", "property": "relaxed structure and formation energy", "method": {"name": "r²SCAN", "program": "dft", "known_error": "On alloys and other crystals with few anions or none in our tests, it missed measured formation enthalpies by 0.05 eV per atom and volumes by 1.5% on average. Its competing phases and elements may have used any of our builds. Put on one zero, their energies agreed within 0.13 meV per atom in nine of ten, but about one magnetic run in fifty ended in another state."}, "notes": ["A learned potential took the relaxation's first steps, and DFT finished it. No distortion of lower symmetry was looked for, except any that an order of spins or orbitals brings, so the crystal may be unstable against one.", "The hull is built from a list of measured and predicted phases of these elements, in the same method. Most of those were relaxed by a learned potential and then loosely by DFT, which in a few left the potential's cell as it was.", "The states at the Fermi level are averaged over about 0.1 eV.", "A label such as Mg1 counts that element's sites, in the structure's order.", "The formation energy is relative to bcc Ba, double hcp La and hcp Mg.", "Our list of phases has no other structure of this formula, so none was compared."], "structure": {"cell": {"a": 6.342, "c": 31.055}, "sites": [["Ba", "6c", 0, 0, 0.1421], ["La", "3a", 0, 0, 0], ["Mg", "3b", 0, 0, 0.5], ["Mg", "6c", 0, 0, 0.3338], ["Mg", "18h", 0.1667, 0.8333, 0.2548]], "relaxed_in": "r²SCAN", "before_relaxation": {"source": "a calculated one from the Alexandria database", "space_group": "R-3m", "cell": {"a": 6.328, "c": 31.228}, "sites": [["Ba", "6c", 0, 0, 0.1415], ["La", "3a", 0, 0, 0], ["Mg", "3b", 0, 0, 0.5], ["Mg", "6c", 0, 0, 0.334], ["Mg", "18h", 0.1664, 0.8336, 0.2546]]}}, "values": {"formation_energy_eV_per_atom": -0.06, "energy_above_hull_meV_per_atom": 50, "cohesive_energy_eV_per_atom": 2.01, "band_gap_eV": 0.0, "states_at_fermi_level_per_eV_per_atom": 0.81, "unenhanced_sommerfeld_coefficient_mJ_per_K2_per_mol_of_atoms": 1.91, "density_g_per_cm3": 2.91, "volume_Å3_per_atom": 30.05, "magnetic_order": "none", "dimensions_of_bonding": 3, "is_polar": false, "nearest_neighbours_Å": {"Mg–Mg": 3.04, "La–Mg": 3.66, "Ba–Mg": 3.74}, "neighbours": {"Ba": "12 Mg (9 at 3.74 and 3 at 3.95 Å), 3 Ba at 3.97 Å and 1 La at 4.41 Å", "La": "18 Mg (6 at 3.66 and 12 at 4.00 Å) and 2 Ba at 4.41 Å", "Mg1": "6 Mg at 3.29 Å and 6 Ba at 3.74 Å [icosahedron]", "Mg2": "9 Mg (3 at 3.04, 3 at 3.06 and 3 at 3.66 Å) and 3 La at 3.66 Å", "Mg3": "7 Mg at 3.04 to 3.29 Å, 3 Ba (2 at 3.74 and 1 at 3.95 Å) and 2 La at 4.00 Å [icosahedron]"}, "lowest_mixture_of_other_formulas": [{"formula": "Ba6Mg23", "space_group": "Fm-3m", "share_of_atoms": 0.439, "formation_energy_eV_per_atom": -0.084, "structure_is_from": "the Materials Project"}, {"formula": "LaMg3", "space_group": "Fm-3m", "share_of_atoms": 0.333, "formation_energy_eV_per_atom": -0.152, "structure_is_from": "the Materials Project"}, {"formula": "BaMg2", "space_group": "P6_3/mmc", "share_of_atoms": 0.227, "formation_energy_eV_per_atom": -0.097, "structure_is_from": "the Materials Project"}], "energy_above_that_mixture_meV_per_atom": 50}, "notes_on_the_results": {"notes": ["No moments survive from a start with parallel spins. The first, coarse run had moments, which died in the relaxation."]}, "run_times": {"relaxation_and_ground_state": ["The learned potential PET-MAD, first guess at the structure, which DFT may not use (12 atoms): 19 s on 4 vCPUs (AMD EPYC).", "r²SCAN single point, 4 runs (12 atoms): from 9 s (108 k-points, light settings) to 19 s (108 k-points, spin-polarised, light settings) on 4 vCPUs (AMD EPYC), summing to 57 s.", "r²SCAN relaxation, 2 runs (12 atoms, 108 k-points, spin-polarised, 4 steps): 13 s each on 16 vCPUs (AMD EPYC).", "r²SCAN single point with band energies (12 atoms, 108 k-points, bands at 88 k-points): 10 s on 16 vCPUs (AMD EPYC).", "Together these used 15 vCPU-minutes."]}}